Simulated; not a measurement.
{"formula": "Y2TeSeS", "space_group": "C2/m", "property": "orbital make-up of the electronic states", "method": {"name": "r²SCAN+rVV10, with Löwdin's projections of the states", "program": "our DFT code", "known_error": "In our tests on 61 crystals, our DFT code and VASP agreed within 0.05 eV on a centre and 1 point on a share nine times in ten, but another choice of orbitals often changes a share by 10 to 60% of itself, and typically moves a centre by 0.1 eV, or by 0.3 for an early metal's d and 0.7 for a metal's p."}, "notes": ["Our DFT code projects the states on free atoms' orbitals, made orthogonal by Löwdin's method, and our own script averages over energy, so counts and shares are approximate.", "A shell's centre is the mean energy of the middle 80% of its filled states, over all its element's atoms, and its marks are the means around their 10% and 90% points. Its count includes its share of the bonds, so a formally empty shell has one too.", "Energies are from the valence-band top, and states are counted down to −17 eV. A shell may have gaps between its marks, so its centre is a mean and needn't be a level. Weight in a distant band can pull a mark far out, and the centre too.", "The shares of the highest filled and the lowest empty state are means over any states that are degenerate with them. Those within 0.3 eV can differ, since a flatter band nearby can outweigh that state.", "The rest of the states lies in shells that aren't named, such as most elements' outer s, or in no orbital, as between the atoms. Most metals' empty p shells aren't projected on, so their neighbours' counts and shares take in part of that weight.", "The d shell of Y is wide enough to take in part of the neighbours' states, so its weight in the filled states can be too high.", "These states are calculated without spin–orbit coupling, which would split Se 4p and Te 5p.", "The remaining notes are on the crystal's structure and ground state.", "The gap in r²SCAN+rVV10 is typically 20 to 30% too narrow, by our tests."], "structure": {"cell": {"a": 16.117, "b": 4.362, "c": 11.047, "beta": 132.15}, "sites": [["Y", "4i", 0.0977, 0, 0.3656], ["Y", "4i", 0.3254, 0, 0.9352], ["Te", "4i", 0.3113, 0, 0.3704], ["Se", "4i", 0.4349, 0, 0.8121], ["S", "4i", 0.1311, 0, 0.8759]], "relaxed_in": "r²SCAN+rVV10", "starting_structure": "a calculated one from the Alexandria database"}, "values": {"filled_shells": {"Y 4d": {"electrons_per_atom": 1.8, "centre_eV": null, "lower_mark_eV": null, "upper_mark_eV": -0.9}, "Te 5s": {"electrons_per_atom": 1.7, "centre_eV": -10.18, "lower_mark_eV": -10.3, "upper_mark_eV": -9.5}, "Te 5p": {"electrons_per_atom": 4.7, "centre_eV": -1.65, "lower_mark_eV": -3.3, "upper_mark_eV": -0.5}, "Se 4p": {"electrons_per_atom": 4.7, "centre_eV": -2.37, "lower_mark_eV": -3.9, "upper_mark_eV": -0.5}, "S 3p": {"electrons_per_atom": 4.8, "centre_eV": -2.65, "lower_mark_eV": -3.8, "upper_mark_eV": -1.3}}, "shares_within_0.3_eV_of_the_valence_band_top_percent": {"Te 5p": 38, "Se 4p": 35, "Y 4d": 12, "S 3p": 12, "the rest": 3}, "shares_within_0.3_eV_of_the_conduction_band_bottom_percent": {"Y 4d": 84, "S 3p": 3, "Se 4p": 3, "Te 5p": 2, "the rest": 9}, "shares_of_the_highest_filled_state_percent": {"Se 4p": 41, "Te 5p": 28, "S 3p": 18, "Y 4d": 11, "the rest": 2}, "shares_of_the_lowest_empty_state_percent": {"Y 4d": 72, "S 3p": 5, "Se 4p": 4, "Te 5s": 2, "Te 5p": 2, "the rest": 16}}, "ground_state": {"method": "r²SCAN+rVV10", "program": "our DFT code", "energy_above_hull_meV_per_atom": 108, "magnetic_order": "none"}, "notes_on_the_results": {"notes": ["Part of Y 4d lies far down, among the s bands, which pull its lower mark down to −10.5 eV, and can pull its centre too, which comes out at −3.12 eV, so neither is given as a value."]}, "run_times": {"this_property": ["Our DFT code, r²SCAN+rVV10 single point with density of states (10 atoms, 6×6×6 k-mesh, 14×14×14 k-mesh for the density of states): 76 s on 16 vCPUs (AMD EPYC)."]}}